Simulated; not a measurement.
{"formula": "Rb2NaInI4", "space_group": "P2/m", "property": "spin–orbit splittings at the band edges", "method": {"name": "r²SCAN with spin–orbit coupling", "program": "dft", "known_error": "In our tests on 11 semiconductors with no atom heavier than tellurium, r²SCAN's split-off energies were typically 5% under the measured ones (in Carrier and Wei, arXiv:cond-mat/0403409), while its gaps are usually too narrow, and its spin splittings have had only one test against measurement (Sakano et al., arXiv:1205.3005)."}, "notes": ["The bands, and so the gap, were made self-consistent with spin–orbit coupling, with no atom moved.", "The crystal has an inversion, which with time reversal keeps every level twofold, so no band's spins are split.", "Coordinates of k are in the reciprocal axes of the conventional cell.", "The remaining notes are on the crystal's structure and ground state.", "The gap of a halide in r²SCAN+rVV10 is typically 25 to 35% too narrow, by our tests."], "values": {"r²SCAN_gap_without_the_coupling_eV": 3.03, "r²SCAN_gap_with_the_coupling_eV": 2.95, "valence_top_at": "zone-boundary point k = (0, 0, 0.5)", "conduction_bottom_at": "zone-boundary point k = (0.5, 0, 0)", "valence_spin_splitting_meV": 0, "valence_spin_splitting_coefficient_α_eV_Å": 0, "conduction_spin_splitting_meV": 0, "conduction_spin_splitting_coefficient_α_eV_Å": 0}, "structure": {"cell": {"a": 8.558, "b": 4.914, "c": 8.619, "beta": 109.07}, "sites": [["Rb", "1a", 0, 0, 0], ["Rb", "1f", 0, 0.5, 0.5], ["Na", "1e", 0.5, 0.5, 0], ["In", "1g", 0.5, 0, 0.5], ["I", "2m", 0.2783, 0, 0.7702], ["I", "2n", 0.2723, 0.5, 0.2446]], "relaxed_in": "r²SCAN+rVV10", "starting_structure": "a calculated one from the Alexandria database"}, "ground_state": {"method": "r²SCAN+rVV10", "program": "dft", "energy_above_hull_meV_per_atom": 38, "magnetic_order": "none"}, "notes_on_the_results": {"notes": ["Without the coupling, neither edge is a threefold level that lies clear of the other bands, so no split-off energy is given."]}, "run_times": {"this_property": ["r²SCAN single point, 2 runs (8 atoms): 5 s (32 k-points) and 14 s (120 k-points) on 4 vCPUs (AMD EPYC).", "r²SCAN single point with band energies, 3 runs (8 atoms, 32 k-points): from 8 s (bands at 15 k-points) to 21 s (bands at 70 k-points) on 4 vCPUs (AMD EPYC), summing to 40 s.", "r²SCAN+SOC single point with band energies (8 atoms, 32 k-points, with a search for the band edges over many further k-points): 15 s on 16 vCPUs (Intel Xeon).", "Together these used 7.9 vCPU-minutes."]}}